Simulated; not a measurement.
{"formula": "YRu2GeSi", "space_group": "I4mm", "property": "Bader charges", "method": {"name": "r²SCAN, with Bader's analysis of the density", "program": "our DFT code", "known_error": "In our tests on over 100 crystals, our DFT code's and VASP's mean charges of an element differed by 0.01 e in the median, and by about 0.3 e at most, in perchlorates, where our DFT code's match a calculation with all the electrons."}, "notes": ["A Bader charge is not an oxidation state: in a salt it's usually smaller, and in an alloy it also counts how the atoms share the space.", "Our own script averages the atoms' charges, and gives any maximum of the density on a bond between two like atoms of a non-metal or metalloid to those atoms.", "Electrons between the atoms, as in an electride, count as an atom's unless the density has a maximum there."], "structure": {"cell": {"a": 4.199, "c": 9.679}, "sites": [["Y", "2a", 0, 0, 0], ["Ru", "4b", 0, 0.5, 0.2453], ["Ge", "2a", 0, 0, 0.3728], ["Si", "2a", 0, 0, 0.6365]], "relaxed_in": "r²SCAN", "starting_structure": "a calculated one from the Open Quantum Materials Database"}, "values": {"mean_charges_e": {"Y": 1.8, "Ru": -0.95, "Ge": -0.31, "Si": 0.4}, "mean_basin_volumes_Å3": {"Y": 15.1, "Ru": 19.6, "Ge": 17.4, "Si": 13.7}}, "ground_state": {"method": "r²SCAN", "program": "our DFT code", "energy_above_hull_meV_per_atom": 0, "magnetic_order": "none"}, "run_times": {"this_property": ["Our DFT code, r²SCAN single point with Bader charges (5 atoms, 1,125 k-points): 22 s on 4 vCPUs (AMD EPYC)."]}}